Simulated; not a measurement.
{"formula": "C11H18Cl2N4OZn", "space_group": "P-1", "property": "orbital make-up of the electronic states", "method": {"name": "r²SCAN+rVV10, with Löwdin's projections of the states", "program": "our DFT code", "known_error": "In our tests on 61 crystals, our DFT code and VASP agreed within 0.05 eV on a centre and 1 point on a share nine times in ten, but another choice of orbitals often changes a share by 10 to 60% of itself, and typically moves a centre by 0.1 eV, or by 0.3 for an early metal's d and 0.7 for a metal's p."}, "notes": ["Our DFT code projects the states on free atoms' orbitals, made orthogonal by Löwdin's method, and our own script averages over energy, so counts and shares are approximate.", "A shell's centre is the mean energy of the middle 80% of its filled states, over all its element's atoms, and its marks are the means around their 10% and 90% points. Its count includes its share of the bonds, so a formally empty shell has one too.", "What a shell has below the lowest energy that is counted, as in the 2s bands of N, O and F, is left out, so its count can be short.", "In our tests against measurement (in arXiv:1505.05245 and arXiv:2007.11150), r²SCAN put the d states of Zn and Cd 1.6 to 3.2 eV too high.", "Energies are from the valence-band top, and states are counted down to −12 eV, or −17 for Zn 3d. A shell may have gaps between its marks, so its centre is a mean and needn't be a level. Weight in a distant band can pull a mark far out, and the centre too.", "The shares of the highest filled and the lowest empty state are means over any states that are degenerate with them. Those within 0.3 eV can differ, since a flatter band nearby can outweigh that state.", "The rest of the states lies in shells that aren't named, such as most elements' outer s, or in no orbital, as between the atoms. Most metals' empty p shells aren't projected on, so their neighbours' counts and shares take in part of that weight.", "The remaining notes are on the crystal's structure and ground state.", "In a crystal of molecules, the gap in r²SCAN+rVV10 was typically 35 to 45% narrower than by G₀W₀ in our tests."], "values": {"filled_shells": {"N 2p": {"electrons_per_atom": 3.3, "centre_eV": -4.9, "lower_mark_eV": -9.2, "upper_mark_eV": -0.5}, "H 1s": {"electrons_per_atom": 0.6, "centre_eV": -4.96, "lower_mark_eV": -8.4, "upper_mark_eV": -2.6}, "Zn 3d": {"electrons_per_atom": 10.0, "centre_eV": -5.04, "lower_mark_eV": -5.7, "upper_mark_eV": -3.2}, "C 2p": {"electrons_per_atom": 2.8, "centre_eV": -4.45, "lower_mark_eV": -7.9, "upper_mark_eV": -0.8}, "O 2p": {"electrons_per_atom": 5.0, "centre_eV": -4.45, "lower_mark_eV": -7.9, "upper_mark_eV": -2.1}, "Cl 3p": {"electrons_per_atom": 5.7, "centre_eV": -1.44, "lower_mark_eV": -3.5, "upper_mark_eV": -0.7}}, "shares_within_0.3_eV_of_the_valence_band_top_percent": {"C 2p": 67, "N 2p": 24, "H 1s": 4, "Cl 3p": 2, "Zn 3d": 1, "the rest": 1}, "shares_within_0.3_eV_of_the_conduction_band_bottom_percent": {"C 2p": 42, "N 2p": 39, "H 1s": 10, "the rest": 9}, "shares_of_the_highest_filled_state_percent": {"C 2p": 63, "N 2p": 28, "H 1s": 5, "Cl 3p": 2, "Zn 3d": 1, "the rest": 1}, "shares_of_the_lowest_empty_state_percent": {"C 2p": 41, "N 2p": 38, "H 1s": 11, "the rest": 10}}, "structure": {"cell": {"a": 8.431, "b": 9.374, "c": 9.487, "alpha": 84.89, "beta": 80.39, "gamma": 72.82}, "sites": [["N", "2i", 0.0508, 0.1626, 0.3526], ["N", "2i", 0.1113, 0.8142, 0.6629], ["N", "2i", 0.2746, 0.3691, 0.197], ["N", "2i", 0.4274, 0.3923, 0.1736], ["H", "2i", 0.0513, 0.5581, 0.7973], ["H", "2i", 0.0567, 0.5128, 0.6192], ["H", "2i", 0.0894, 0.3703, 0.7566], ["H", "2i", 0.0651, 0.8176, 0.22], ["H", "2i", 0.1459, 0.8243, 0.7592], ["H", "2i", 0.1597, 0.8206, 0.9743], ["H", "2i", 0.2044, 0.1248, 0.6594], ["H", "2i", 0.2461, 0.2642, 0.5339], ["H", "2i", 0.2634, 0.8302, 0.2402], ["H", "2i", 0.3146, 0.0762, 0.4865], ["H", "2i", 0.2782, 0.9188, 0.9181], ["H", "2i", 0.3308, 0.4797, 0.9019], ["H", "2i", 0.3763, 0.4283, 0.7219], ["H", "2i", 0.4297, 0.8135, 0.6091], ["H", "2i", 0.4466, 0.8, 0.422], ["H", "2i", 0.4621, 0.6381, 0.5365], ["H", "2i", 0.4547, 0.297, 0.8561], ["H", "2i", 0.467, 0.6909, 0.8624], ["Zn", "2i", 0.2319, 0.1708, 0.1878], ["C", "2i", 0.0182, 0.4844, 0.7318], ["C", "2i", 0.0516, 0.1773, 0.4921], ["C", "2i", 0.1131, 0.7898, 0.4343], ["C", "2i", 0.1645, 0.4997, 0.2365], ["C", "2i", 0.172, 0.7679, 0.2775], ["C", "2i", 0.2137, 0.7855, 0.5379], ["C", "2i", 0.2123, 0.1592, 0.5462], ["C", "2i", 0.2493, 0.6079, 0.2385], ["C", "2i", 0.3979, 0.7578, 0.526], ["C", "2i", 0.4183, 0.5343, 0.1965], ["C", "2i", 0.428, 0.415, 0.8223], ["O", "2i", 0.2624, 0.8213, 0.91], ["Cl", "2i", 0.1124, 0.1726, -0.0083], ["Cl", "2i", 0.475, 0.0001, 0.2056]], "relaxed_in": "r²SCAN+rVV10", "starting_structure": "a measured one from the Crystallography Open Database"}, "ground_state": {"method": "r²SCAN+rVV10", "program": "our DFT code", "energy_above_hull_meV_per_atom": 139, "magnetic_order": "none"}, "run_times": {"this_property": ["Our DFT code, r²SCAN+rVV10 single point with density of states (74 atoms, 36 k-points, 294-point k-mesh for the density of states): 3.4 min on 16 vCPUs (Intel Xeon)."]}}